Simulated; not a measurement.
{"molecule": "In(vinyl)2", "what": "The cross section and rate for the ionisation of divinylindium by electrons, with its polarisability, in the gas", "formula": "C4H6In", "ligands": {"vinyl": "vinyl"}, "about": "Each species is calculated as one molecule in vacuum, in its lowest form found. Molecules are chosen to fill series, and some have never been made.", "series": ["The ions of M(vinyl)2, in the gas", "The ions of InX2, in the gas", "The ions of InMe₂₋ₙ(vinyl)ₙ, in the gas", "The ions of In(vinyl)ₙ, in the gas"], "method": {"structure": "The lowest form found of the neutral, a doublet, from starts that the learned potential OrbMol-v2 proposed. It was relaxed in ωB97X-D3(BJ), in PySCF.", "cross_section": "The binary-encounter-Bethe (BEB) model of Kim and Rudd (Phys. Rev. A 50, 3954), a formula with no fitted constant, on the binding and kinetic energies of Hartree–Fock orbitals from PySCF 2.15.1. Those are in def2-TZVP. The level with the largest share (99%) of the orbital that ωB97X-D3(BJ)'s ion lacks is moved to ωB97M-V's vertical ionisation energy, as is any that lies above that, and the others keep Hartree–Fock's energies, which are often too deep. The rates depend strongly on those levels, so they're rougher than the peak. It's the total over all the ions that a collision gives, but leaves out excitation followed by autoionisation. Orbitals of like energies are listed together. Atoms beyond Ne have that basis uncontracted, and SBKJC core potentials, after Huo and Kim (Chem. Phys. Lett. 319, 576). Ionisation from those cores is left out.", "on_G₀W₀'s_levels": "The same sum, on ωB97X-D3(BJ)'s orbitals in that basis, with their binding energies from PySCF's G₀W₀ (density-fitted, by analytic continuation), and with no level moved. Each estimates a band of the photoelectron spectrum, without spin–orbit coupling, though beyond about 20 eV a real band often breaks up into satellites. Levels that DFT puts deeper than 40 eV only keep DFT's energies, and are marked so. A level's make-up is Löwdin's, in the free atoms' orbitals. Each spin has levels of its own, which only roughly stand for the ion's multiplets.", "dipole_and_polarisability": "ωB97M-V without its VV10 term, in PySCF, with all electrons in x2c-TZVPPall and diffuse functions. The polarisability is the electronic part alone, from the dipole in small static fields."}, "checks_against_measurements": ["On 13 measured peak cross sections of main-group molecules (etchants, CO2 and halides of Si, Ga, Ge and Sn), BEB on Hartree–Fock's levels is off by a mean of 1.54 Å² (20.6%), and it misses the limits that were set beforehand (20% in values, 50% in their differences, and 85% of those with the right sign). Its mean signed error is -9.8%, and its largest is 3.71 Å². Its differences between related molecules are 38% off, and 10 of the 11 that are clearly not zero have the right sign. On those 13, BEB on G₀W₀'s levels is off by 22.7%, and misses the limits too. On 7 more (alcohols, oxides of nitrogen and C2H2), which are too few to judge, the two are off by 12.5% and 20.6%, or 16.1% and 19.5% with a rough value for SiMe4.", "The rates, and the cross sections away from the peak, aren't checked.", "On 240 measured photoelectron bands up to 20 eV, of 50 small closed-shell molecules with no metal (matched in order), G₀W₀ is off by a mean of 0.24 eV (1.6%) and at most 1.0 eV, which passes the limit of 3% that was set beforehand. On 58 measured first bands of closed shells, many with heavy atoms, G₀W₀ is off by a mean of 0.15 eV (1.3%) and at most 0.5 eV, which passes the limit of 3% that was set beforehand. Radicals' aren't checked.", "On 16 measured polarisabilities (of hydrides, halides, three metallocenes and OsO4), ωB97M-V is off by a mean of 0.31 Å³ (3.6%), which passes the limit of 6% that was set beforehand, as do its trends. It had no case like this one, so this counts as unchecked."], "vertical_ionisation_energy_eV": {"ωB97M-V": 7.02, "PBE0-D3(BJ)": 6.98, "r²SCAN-D4": 7.02, "B2GP-PLYP-D3(BJ)": 6.97, "CCSD(T)": 6.99}, "Hartree–Fock_orbitals_[binding_eV,kinetic_eV,electrons]": [[7.6, 22.5, 1, "moved to the ionisation energy"], [9.6, 32.6, 1], [10.2, 25.8, 4], [10.5, 33.4, 1], [12.2, 26.7, 1], [13.1, 25.8, 1], [15.0, 32.2, 2], [15.3, 33.4, 2], [16.5, 28.9, 2], [17.1, 24.9, 2], [20.6, 34.3, 4], [27.0, 84.4, 2], [27.3, 101.0, 3], [27.6, 120.6, 5], [28.2, 76.1, 4], [97.0, 89.6, 6], [144.3, 59.7, 2], [305.3, 435.9, 8]], "BEB_cross_section_Å²": {"8 eV": 0.188, "10 eV": 0.596, "12 eV": 1.68, "15 eV": 3.42, "20 eV": 6.31, "30 eV": 10.3, "50 eV": 13.6, "70 eV": 14.2, "100 eV": 13.7, "200 eV": 10.9, "500 eV": 6.48, "1000 eV": 3.97}, "its_peak": {"eV": 70, "Å²": 14.2}, "BEB_rate_coefficient_for_Maxwellian_electrons_m³_per_s": {"kT = 2 eV": {"value": 9.3e-16, "with_the_methods'_highest_and_lowest_ionisation_energies": [9.3e-16, 9.5e-16]}, "kT = 3 eV": {"value": 5.2e-15, "with_the_methods'_highest_and_lowest_ionisation_energies": [5.2e-15, 5.3e-15]}, "kT = 5 eV": {"value": 2.6e-14, "with_the_methods'_highest_and_lowest_ionisation_energies": [2.6e-14, 2.6e-14]}, "kT = 10 eV": {"value": 1.1e-13, "with_the_methods'_highest_and_lowest_ionisation_energies": [1.1e-13, 1.1e-13]}}, "on_G₀W₀'s_levels": {"G₀W₀_levels_[binding_eV,kinetic_eV,electrons,make-up]": [[7.2, 25.2, 1, "41% In 5p, 26% In 5s"], [9.2, 33.6, 1, "62% C 2p"], [9.7, 34.6, 1, "63% C 2p"], [10.1, 27.6, 4, "96% C 2p"], [11.8, 26.9, 1, "45% C 2p, 29% In 5s"], [12.4, 26.4, 1, "42% C 2p, 29% In 5s"], [13.8, 33.4, 3, "65% C 2p, 27% H 1s"], [14.1, 34.1, 1, "64% C 2p, 20% H 1s"], [15.2, 29.7, 2, "68% C 2p, 27% H 1s"], [15.7, 24.9, 2, "66% C 2p, 22% H 1s"], [18.5, 35.5, 3, "32% H 1s, 31% C 2p"], [18.6, 35.7, 1, "32% C 2s, 31% H 1s"], [23.4, 95.7, 2, "66% In 4d"], [24.0, 116.3, 8, "93% In 4d"], [24.2, 57.8, 2, "51% C 2s, 23% In 4d"], [24.3, 63.9, 2, "47% C 2s, 30% In 4d"], [84.7, 89.9, 6, "100% In 4p", "DFT's"], [127.9, 60.5, 2, "99% In 4s", "DFT's"], [279.4, 435.5, 8, "99% C 1s", "DFT's"]], "BEB_cross_section_Å²": {"8 eV": 0.132, "10 eV": 0.556, "12 eV": 1.68, "15 eV": 3.59, "20 eV": 6.86, "30 eV": 11.4, "50 eV": 14.9, "70 eV": 15.6, "100 eV": 15.0, "200 eV": 11.9, "500 eV": 7.07, "1000 eV": 4.32}, "its_peak": {"eV": 70, "Å²": 15.6}, "BEB_rate_coefficient_for_Maxwellian_electrons_m³_per_s": {"kT = 2 eV": 9e-16, "kT = 3 eV": 5.3e-15, "kT = 5 eV": 2.8e-14, "kT = 10 eV": 1.2e-13}, "agreement": "Its first level, at 7.21 eV, is 3% above ωB97M-V's vertical ionisation energy. Its peak is 9% above that on Hartree–Fock's levels, and its rate at kT = 3 eV is 2% above theirs."}, "in_ωB97M-V": {"dipole_moment_D": 0.05, "mean_polarisability_Å³": 14.5}, "atoms_in_ωB97X-D3(BJ)_Å": "In 0.000 0.000 0.000; C 3.019 0.344 -0.278; C 1.905 1.030 -0.017; H 3.013 -0.732 -0.436; H 3.995 0.824 -0.349; H 1.985 2.106 0.121; C 1.143 -2.514 1.294; C 0.145 -2.099 0.514; H 1.232 -3.549 1.623; H 1.921 -1.841 1.647; H -0.605 -2.826 0.207", "run_times": ["ωB97X-D3(BJ) relaxations of a neutral species, with its vibrations, and its single points in four functionals and with spin–orbit coupling, and its ions at that structure, its Hartree–Fock orbitals and its dipole in small fields, in PySCF (11 atoms): 573 s on 8 vCPUs (AMD EPYC).", "ωB97X-D3(BJ) single points of a neutral and its cation, with the neutral's Hartree–Fock orbitals and G0W0 levels, in PySCF (11 atoms): 91 s on 4 vCPUs (AMD EPYC)."]}